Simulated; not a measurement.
{"film": "amorphous In–Ga oxide (In:Ga = 1:5)", "defect": "one added H", "method": "Plane-wave PAW DFT in VASP 6.6.1, with the potentials In_d, Ga_d_GW, Zn, O and H, at 450 eV, in a periodic amorphous cell of about 72 metal atoms, made self-consistent at the one k-point (¼, ¼, ¼). Each run begins with a rough one in PBEsol, which in a charged cell gives a BRMIX warning, as it starts from neutral atoms. Every run is a single point at a structure that r²SCAN relaxed in our DFT code, in a cell that a learned potential had quenched. A defect's structure is a minimum from a search about one site. It needn't be the lowest there, nor its charge the stable one. The cell has one defect for about 100 O, and a uniform background cancels any charge. Its O are matched to the perfect film's by the least movement, which also names any vacant site, and a distance from the defect is from the nearest of that site and its H. r²SCAN and LAK are meta-GGAs, and HSE06 is a screened hybrid. A shift is a core electron's binding energy, as XPS sees it, less its element's mean in the perfect cell. An initial-state shift has no hole, and is that of the depth of r²SCAN's 1s level, for the metals too. A shift with the hole comes from the cost in total energy of taking an electron from one atom's O 1s, In 3d, Ga 2p or Zn 2p shell and out of the cell, while the valence electrons relax, without spin, and the atoms and the other core electrons are held. That cost less the 1s level's depth is set against its mean over eight O, or two atoms of that metal, drawn at random from the perfect cell, and the difference is added to the initial-state shift. A defect's cell is aligned with the perfect one on the levels of the half of the atoms that lie furthest from the defect. The atoms described are any hydroxyl's O, the nearest metal to any H on metal and, where electrons are trapped, the nearby metal or pair of metals whose spheres gain most s electrons in r²SCAN. Beside an H, those must also match the metals that hold the electrons in our DFT code. If that leaves no O or no metal, the most changed one is added, which is that within 4 Å whose 1s level the defect moves most, up or down. In, Ga and Zn count as bonded to O within 2.65, 2.35 and 2.5 Å, and to H within 2.45, 2.2 and 2.25, and H to O within 1.3.", "film's_making": "The film is modelled by 8 cubic, periodic and stoichiometric cells of 180 atoms, with no surface and no hydrogen of their own. A learned potential cooled each from a melt, at 10 K/ps from 1,900 to 700 K, at no pressure. r²SCAN relaxed the cells to zero pressure, though a cube keeps a shear stress of about 1 GPa, and aged them: it put a vacancy (neutral, and +2) or a proton at each O, or a hydride beside each metal atom, relaxed, undid that and relaxed again, and kept any form that was over 0.04 eV lower with no O–O or metal–metal bond. A wider search can still find lower ones. A sputtered or ALD film isn't made so, and its structure may differ.", "known_errors": "An initial-state shift can have the wrong sign beside a defect: in our first 450 or so defects, r²SCAN's hole added 0.4 to 1.0 eV at a hydroxyl, and took 0.3 to 1.0 eV from a metal with trapped electrons, 0.2 ± 0.1 from a hydride's metal and 0.1 ± 0.2 from an O beside a vacancy. Beside a charged defect that was alone, with no free carriers, the shifts would be roughly 0.2 eV higher for each positive charge and lower for each negative one, which can be 100% of them, and that isn't added. The few drawn atoms leave the zero of the shifts with a hole unsure by about 0.04 eV, or 8% of a shift of 0.5 eV. In five defects' cells, a cutoff of 600 eV or four k-points moved r²SCAN's shifts by at most 0.01 eV, or 2% of their mean size. Between gases, such shifts were within about 5% of those of PySCF with all electrons, though each metal had only two or three gases. No larger cell was tried, and no second code has repeated a film.", "lab_check": "Against hydroxyls' measured O 1s shifts in eight crystalline hydroxides and oxyhydroxides, r²SCAN's were 14% (0.16 eV) off on average, mostly too small, which passes our bar of 25%. LAK's and HSE06's were 12% off. In amorphous InGaZnO₄, ZnGa₂O₄ and ZnAl₂O₄, seven separations of O 1s from a metal's line, less the same in that metal's own oxide, were 92% (0.23 eV) off in r²SCAN, which misses that bar, though the sources themselves scatter by 0.1 to 0.3 eV. The shifts of metal–metal bonds in GaSe and InSe had the right sign and were 33% too small, but are too few for a test. No shift at a vacancy or a hydride was checked.", "series": "XPS shifts: added H atoms in amorphous In–Ga oxide (In:Ga = 1:5)", "cell": {"name": "cell 5, site 150", "atoms_with_no_defect": "In12 Ga60 O108", "side_Å": 12.96, "film's_density_g/cm³": 5.5}, "charge": "+1", "hydrogen_is": "a hydroxyl", "atoms_within_4_Å_of_the_defect_or_described_below,_by_their_numbers_in_this_cell,_xyz_in_Å": "H 180: 0.00 0.00 0.00; O 102: -0.08 0.68 -0.71; O 155: 0.16 -1.00 1.46; Ga 52: -0.64 2.22 0.28; O 81: -1.47 1.28 1.58; Ga 23: 1.99 -1.14 1.11; Ga 37: 0.95 0.62 -2.36; Ga 29: -1.28 -1.36 -1.98; O 91: 0.43 -1.19 -2.50; Ga 35: -1.07 -2.40 1.17; O 86: -1.85 -2.26 -0.53; O 176: 2.57 -1.56 -0.59; O 150: 1.03 2.86 0.79; O 121: 2.69 0.44 1.67; In 8: -0.86 -0.01 3.18; O 104: -2.50 0.02 -2.19; O 144: 0.77 -3.41 0.24; Ga 58: 1.83 1.99 2.27; O 179: 1.66 2.41 -2.12; O 117: -2.44 -1.58 2.23; O 165: -0.90 2.93 -2.14; O 168: -0.29 1.20 -3.76", "atoms": [{"line": "O 1s of atom 102", "is": "a hydroxyl's O", "neighbours_(and_how_many_O_each_metal_has)": "Ga at 1.91 Å (4 O), Ga at 1.95 Å (5 O); H at 0.992 Å", "from_the_defect_Å": 0.99, "in_the_perfect_film": "Ga at 1.87 Å (4 O), Ga at 1.89 Å (5 O), Ga at 1.99 Å (5 O)", "moved_from_there_Å": 0.29, "initial-state_shift_in_r²SCAN_eV": 1.08, "of_which_the_change_from_the_perfect_film_eV": 1.14, "shift_with_the_hole_eV": {"r²SCAN": 1.57, "LAK": 1.7, "HSE06": 1.6}}, {"line": "Ga 2p of atom 37", "is": "the most changed metal within 4 Å", "neighbours": "O at 1.88, 1.90, 1.94, 1.95 and 1.96 Å; nearest metal Ga at 2.91 Å", "from_the_defect_Å": 2.62, "in_the_perfect_film": "O at 1.88, 1.89, 1.92, 1.96 and 1.98 Å; nearest metal Ga at 2.77 Å", "moved_from_there_Å": 0.05, "initial-state_shift_in_r²SCAN_eV": 0.18, "of_which_the_change_from_the_perfect_film_eV": 0.38, "shift_with_the_hole_eV": {"r²SCAN": 0.19, "LAK": 0.21, "HSE06": 0.2}}], "other_atoms_within_4_Å": {"columns": "the atom (and its neighbours), its distance from the defect in Å, its initial-state shift in r²SCAN, and the change in that from the perfect film, in eV", "rows": ["O 155 (InGa2) 1.77 0.28 0.44", "Ga 52 (4 O) 2.33 0.30 0.28", "O 81 (In2Ga) 2.51 -0.54 0.14", "Ga 23 (4 O) 2.55 -0.20 0.10", "Ga 29 (4 O, was 5 O) 2.72 0.28 0.29", "O 91 (InGa2) 2.80 0.25 0.52", "Ga 35 (5 O, was 4 O) 2.87 -0.03 0.22", "O 86 (Ga3) 2.97 0.37 0.23", "O 176 (InGa2) 3.06 0.09 0.08", "O 150 (Ga3) 3.14 0.46 0.16", "O 121 (Ga3) 3.19 -0.12 0.12", "In 8 (6 O) 3.29 -0.27 0.17", "O 104 (Ga3) 3.32 0.69 0.14", "O 144 (Ga3, was Ga2) 3.50 -0.20 0.20", "Ga 58 (4 O) 3.53 -0.05 0.05", "O 179 (Ga4) 3.62 0.47 0.12", "O 117 (InGa2) 3.67 -0.57 0.17", "O 165 (Ga3) 3.74 0.23 0.26", "O 168 (Ga4) 3.96 0.60 0.20"]}, "initial-state_shifts_in_r²SCAN_of_the_cell's_107_O_other_than_a_hydroxyl's": {"mean_change_from_the_perfect_film_of_the_13_within_4_Å_eV": 0.21, "greatest_eV": {"here": 0.69, "at_the_same_sites_in_the_perfect_film": 0.7}, "number_over_+0.8_eV": {"here": 0, "at_the_same_sites_in_the_perfect_film": 0}}, "rough_addition_to_the_shifts_beside_the_defect_if_it_were_alone,_with_no_background_or_free_carriers,_as_a_point_charge_in_the_film's_calculated_static_permittivity_eV": 0.22, "mean_seconds_for_one_hole_on_16_vCPUs,_with_the_last_two_starting_from_r²SCAN's_orbitals": {"the start in PBEsol": 260, "r²SCAN": 347, "LAK": 444, "HSE06": 2833}, "run_times": ["r²SCAN ground state, with core levels and field gradients, in VASP, 2 runs (180 to 181 atoms): 736 to 812 s each on 16 vCPUs (AMD EPYC).", "single points with a core hole in r²SCAN, then LAK, then HSE06, in VASP, 2 runs (181 atoms): 3,771 to 4,003 s each on 16 vCPUs (Intel Xeon).", "LAK ground state, with core levels and field gradients, in VASP (181 atoms): 1,156 s on 16 vCPUs (AMD EPYC).", "HSE06 ground state, with core levels and field gradients, in VASP (181 atoms): 3,426 s on 16 vCPUs (AMD EPYC)."]}